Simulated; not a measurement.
{"formula": "Au5Zn4In", "space_group": "P4/mmm", "property": "optical response and colour of a metal", "method": {"name": "r²SCAN", "program": "dft", "known_error": "In our tests on 21 metals, its reflectance near 633 nm missed the measured one by 4 percentage points in the median, but by 19 to 28 in copper, TiN and AuAl₂, and in an earlier test by 38 in VN."}, "notes": ["The spectrum is that of independent particles, without local fields or spin–orbit coupling. The free electrons' damping isn't calculated, but taken as 0.1 eV. The transitions between bands are smeared by 0.1 eV, and their lifetimes, which would smooth peaks and dips, are left out.", "A reflectance is a flat surface's at normal incidence, and the colour is that of its mirror reflection in daylight. They and ε are means over polarisations. The film is free-standing and has that mean ε, and the sunlight is AM1.5G. The sphere is far smaller than the wavelength, and a value for a range is a mean over photon energy. The dip is the lowest clear local minimum from 390 to 750 nm, and its place is only rough.", "r²SCAN puts the filled d bands of Au too high, so any transitions from them begin too low, in a true metal by some tenths of an eV.", "The lowest plasmon is taken as the first energy at which ε₁ rises through zero with an ε₂ under 2, or under 5 if that zero is sharp. The strongest peak of energy loss can lie far higher. Over 8 eV ε₁ often grazes zero, so the plasmon can be many eV wide, and another zero could have counted. Its energy hasn't been tested against measurement."], "values": {"unscreened_plasma_energy_of_free_electrons_eV": 8.1, "least_unscreened_plasma_energy_over_polarisations_eV": 7.57, "polarisation_of_plasmon_and_onset": "none, as they are those of the mean ε", "lowest_plasmon_eV": 11.26, "interband_onset_eV": null, "reflectance_percent": {"450 nm": 79, "550 nm": 76, "633 nm": 76, "650 nm": 76}, "permittivity_at_633_nm": {"ε1": -21, "ε2": 21}, "dip_in_reflectance": {"wavelength_nm": 550, "reflectance_percent": 76}, "interband_ε2": {"0.5 eV": 100, "0.75 eV": 38, "1 eV": 21, "1.25 eV": 20, "1.5 eV": 24, "2 eV": 20, "3 eV": 6.0, "5 eV": 3.2}, "plasmonic_quality_−ε1/ε2_at_633_nm": 1.0, "colour_CIELAB": {"L*": 90, "a*": 1, "b*": -3, "C*": 3}, "sunlight_absorbed_by_an_opaque_piece_percent": 18, "daylight_through_a_10_nm_film_percent": 18, "width_of_hyperbolic_range_eV": 0.0, "absorption_of_a_small_sphere_in_water_um2_per_um3": {"400 to 700 nm": 9.7, "700 to 1350 nm": 2.4}, "mean_interband_ε2_from_800_to_2500_nm": 33}, "structure": {"cell": {"a": 3.227, "c": 15.867}, "sites": [["Au", "1a", 0, 0, 0], ["Au", "2g", 0, 0, 0.19], ["Au", "2g", 0, 0, 0.3782], ["Zn", "2h", 0.5, 0.5, 0.0948], ["Zn", "2h", 0.5, 0.5, 0.284], ["In", "1d", 0.5, 0.5, 0.5]], "relaxed_in": "r²SCAN", "starting_structure": "a calculated one from the Alexandria database"}, "ground_state": {"method": "r²SCAN", "program": "dft", "energy_above_hull_meV_per_atom": 45, "magnetic_order": "none"}, "notes_on_the_results": {"notes": ["The free electrons' plasma energy is 8.10 eV (8.3 across c and 7.6 along c). The mean ε₁ first rises through zero at 8.26 eV, but with an ε₂ of 3.2 that is too damped to count as a plasmon. With such a loss a zero counts only if its width is under a fifth of its energy, and this one's width is more than that energy. The lowest zero that is sharp, or has little loss, is the plasmon at 11.26 eV.", "Up to 8 eV, the mean ε₂ of the transitions between bands has a local peak of 24 at 1.6 eV. It is already over 1 at 0.3 eV, the lowest energy that is looked at, so no onset is given. A clear window, in which it stays under 1 just above the plasmon, is looked for only where the plasmon lies under 5 eV.", "Between 0.5 and 5 eV, a small sphere of it in water absorbs with its most prominent peak at 4.43 eV, where its cross-section for each volume is 155 μm² per μm³ and ε is −3.1 + 3.0i for the polarisation that absorbs most. The sphere's plasmon needs ε₁ near −3.5 and a small ε₂."]}, "run_times": {"this_property": ["r²SCAN single point with independent-particle optics (10 atoms, 392 k-points, 130 bands, k·p interpolation between the k-points): 96 s on 4 vCPUs (AMD EPYC)."]}}